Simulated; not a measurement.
{"reaction": "[V(H₂O)₆]³⁺ + NH₂OH ⇌ [V(NH₂OH)(H₂O)₅]³⁺ + H₂O", "what": "Binding of NH₂OH, to give V(III) with 1 × hydroxylamine, at a net charge of +3", "ligand": {"name": "hydroxylamine", "as_a_neutral_molecule": "NH₂OH", "SMILES_without_its_movable_protons,_and_with_its_donors_numbered": "[NH2:1][O-:2]"}, "about": "An equilibrium in water at 25 °C and infinite dilution, of the sort that decides what wet etches, cleans and polishes dissolve and keep in solution. A complex here has one central atom, and is given in its lowest form found, with whatever number of bound waters that has. Ions and ligands are crossed to fill series, so many of these species would really precipitate, polymerise or react further, or form too slowly to be seen, and none of that is considered.", "series": ["Binding of NH₂OH, to give M(III) with 1 × hydroxylamine, at a net charge of +3", "Binding of L, with a charge of 0, to give V(III) with 1 × L, at a net charge of +3", "Binding of NH₂OH, to give V(III) with n × hydroxylamine, at a net charge of +3"], "method": {"solvent": "There are two models of the water, both inside a continuum. The fuller one gives each solute 12 explicit outer waters, beyond any that are bound to its centre. The other has no outer waters. The continuum has no hydrogen bonds, and hydrates small or highly charged ions too weakly, so without outer waters a reaction that neutralises charge is often too favourable by many powers of ten.", "structures": "The learned potential OrbMol-v2, with a cheap continuum and corrections from DFT, searched the number of bound waters, the donors, the protons' places, the shape and the conformation. The lowest forms were then relaxed in B3LYP-D4 by PySCF, in C-PCM water with SMD's radii, with def2-SVP on H to F, def2-TZVP on heavier atoms (less the main groups' f functions), and diffuse functions on N, chalcogens and halogens. They were ranked by their free energy in ωB97M-V, the main method, less 8 kJ/mol for each bound water, which is our estimate of its gain from outer waters. The lowest was given outer waters, as were any close second and any likely form with one or two more bound waters, which may last only among outer ones. The lowest of those was then taken, by that method and the potential's vibrations, or by DFT's own where those were in doubt. It's used in every method. The model with no outer waters uses the form from which that cluster was begun, which needn't be its own lowest. Except under its clusters, a species is described below as it is with no outer waters.", "outer_waters": "The learned potential searched about 250 arrangements of the outer waters on that form, and B3LYP-D4 relaxed the whole of the likeliest cluster in which the solute keeps its protons and ligands. Its vibrations are from one-sided differences of DFT's forces, less the potential's estimate of their anharmonic error. A solute X has the chemical potential of X(H₂O)₁₂, less that of (H₂O)₁₂ at a twelfth of the liquid's concentration. One minimum so stands for the liquid's many arrangements. Bound waters may come off as it relaxes, which leaves more than 12 outer ones, and those further ones are subtracted at water's own chemical potential. The solute's conformation isn't searched again among the waters, so it may keep an inner hydrogen bond that they would really open. A free ligand, or an ion with only water's ligands, usually has the mean of two or three independent searches. Any CCSD(T) value with outer waters is ωB97M-V's, plus what CCSD(T) changes in the reaction without them, in which each proton is for this counted as H₃O⁺ less H₂O. There is none if a species has another form among the waters.", "free_energies": "All methods share the terms for nuclear motion: a rigid rotor with B3LYP-D4's unscaled harmonic vibrations, from differences of its forces, with Grimme's free-rotor entropy for modes under about 100 cm⁻¹. Small imaginary wavenumbers, which waters' nearly free turns often give, count as real. The terms include the spin's multiplicity and the symmetry number, which for a complex and its clusters is that of its donors on the nearest ideal polyhedron, halved if it's chiral and its ligand isn't. A linear complex has the whole molecule's, if that is larger. Other forms, conformers and orbital degeneracy aren't counted. Solutes are at 1 mol/L, and water is the pure liquid.", "energies": "Final energies are single points by PySCF, in the def2-TZVPD basis with density fitting, in SMD's continuum of water at 25 °C, with SMD18's radii for Br and I and at least 2 Å for each metal. Elements past Kr have def2's scalar-relativistic core potentials, and there is no other relativity, no spin–orbit coupling and no counterpoise correction. The second continuum is C-PCM, with 1.2 times the van der Waals radii (1.32 Å for H, and at least 2.4 Å for metals) and no surface tensions. The values in a vacuum are on the same structures. There most ions with two or more negative charges don't bind their last electrons, which only the basis holds in. Open shells are unrestricted. Several fillings of the centre's open shell were tried where its levels lie close.", "water": "With outer waters, a water molecule's chemical potential is the step from (H₂O)₁₂ to (H₂O)₁₃, by the means of about 16 searches of each. Without them, it's that of one molecule in the continuum, at 55.34 mol/L.", "properties": "Charges, spins and Wiberg's bond orders are of ωB97M-V's orbitals in SMD, in intrinsic atomic orbitals that are built on the free atoms' Hartree–Fock orbitals. The frontier levels are that calculation's too, where the lowest empty one is often a diffuse state, and the dipole is about the centre of mass.", "tests": "Of 464 species that were searched again with twice the starts, 13 came out over 14 kJ/mol lower with outer waters, which is 2.5 powers of ten in a constant, and 13 as much higher. The largest fall was 25 kJ/mol. Of 925 searches of outer waters on ions that had several, 1 ended over 25 kJ/mol above their middle one, or the lower of two. Such a stray is left out, but wouldn't be noticed in a complex with a ligand, which nearly always has only one. In 189 reactions with no outer waters, ωB97M-V/def2-QZVPPD was 2.9 kJ/mol from the main method on average (4.2% of their free energies' mean size). In 189 reactions with no outer waters, ωB97M-V by Psi4 was 0.9 kJ/mol from the main method on average (1.3% of their free energies' mean size).", "runs": "The runs below include those on rival forms, whose warnings needn't apply to the forms that are used."}, "results": [{"model": "with 12 outer waters", "equation": "[V(H₂O)₆]³⁺ + NH₂OH ⇌ [V(NH₂OH)(H₂O)₅]³⁺ + H₂O", "known_error": "Against 553 binding constants that were measured, or follow from measured constants, ωB97M-V's values with 12 outer waters were 2.5 powers of ten off on average (50% of their mean size), with a mean error of +1.8. The other methods' average misses were: PBE0-D3(BJ) 3.3, r²SCAN-D4 2.9, CCSD(T) 2.5 (on 131). Between like-charged cases that differ only in the ion or the ligand, the 2741 changes were off by 67% of their measured mean size, and 92% of the 1754 of a power of ten or more had the right sign. Within one oxidation state, the 2708 changes were off by 67% of their measured mean size, and 92% of the 1736 of a power of ten or more had the right sign. The check of ωB97M-V, whose marks were 2 powers of ten, 50% and 85%, was missed. For the 270 with a ligand that we class, like this one, as binding by one donor, the mean error was +0.3, with a standard deviation of 1.9. Too few have this case's charges or this ion or this ligand to give an error for those.", "scatter": "Independent searches of one solute's outer waters scatter by about 6 kJ/mol, which here is a standard deviation of about 1.3 in the value.", "log₁₀ K of binding": {"ωB97M-V": 3.7, "PBE0-D3(BJ)": 4.5, "r²SCAN-D4": 4.9}, "agreement": "The 3 methods agree in sign, and span 1.2, or 32% of ωB97M-V's value. They share the structures and the model of the water, whose errors aren't in that spread."}, {"model": "with no outer waters", "equation": "[V(H₂O)₆]³⁺ + NH₂OH ⇌ [V(NH₂OH)(H₂O)₅]³⁺ + H₂O", "known_error": "Against 553 binding constants that were measured, or follow from measured constants, ωB97M-V's values with no outer waters were 9.3 powers of ten off on average (185% of their mean size), with a mean error of +9.3. The other methods' average misses were: PBE0-D3(BJ) 10.0, r²SCAN-D4 10.1, LC-ωPBE-D3(BJ) 10.4, CCSD(T) 9.1 (on 188). Between like-charged cases that differ only in the ion or the ligand, the 2741 changes were off by 121% of their measured mean size, and 93% of the 1754 of a power of ten or more had the right sign. Within one oxidation state, the 2708 changes were off by 120% of their measured mean size, and 93% of the 1736 of a power of ten or more had the right sign. The check of ωB97M-V, whose marks were 2 powers of ten, 50% and 85%, was missed. For the 270 with a ligand that we class, like this one, as binding by one donor, the mean error was +6.9, with a standard deviation of 5.1. Too few have this case's charges or this ion or this ligand to give an error for those.", "log₁₀ K of binding": {"ωB97M-V": 8.0, "PBE0-D3(BJ)": 9.4, "r²SCAN-D4": 10.4, "LC-ωPBE-D3(BJ)": 8.9}, "agreement": "The 4 methods agree in sign, and span 2.4, or 30% of ωB97M-V's value. They share the structures and the model of the water, whose errors aren't in that spread.", "in_another_continuum": {"ωB97M-V in C-PCM": 10.2}}], "free_energy's_parts_kJ_per_mol": {"ωB97M-V energy in a vacuum": -131.6, "ωB97M-V SMD solvation": 65.1, "B3LYP-D4 nuclear motion, with spin and symmetry": 20.6, "total with no outer waters": -45.8, "ωB97M-V change to the model with outer waters": 24.6, "total with 12 outer waters": -21.2}, "species": [{"species": "[V(H₂O)₆]³⁺", "spin": "triplet", "spins_tried": ["triplet"], "ωB97M-V_⟨S²⟩": 2.004, "coordination_number": 6, "shape": "octahedral", "bonds_to_the_centre": [{"donor": "H₂O", "B3LYP-D4_lengths_Å": [2.014, 2.016, 2.017, 2.018, 2.018, 2.019], "ωB97M-V_bond_orders": [0.4, 0.39, 0.39, 0.39, 0.39, 0.39]}], "ωB97M-V_charges_e": {"V": 1.59, "H₂O, on average": 0.24}, "ωB97M-V_spin_on_the_centre": 1.97, "most_positive_proton": {"on": "O", "ωB97M-V_charge_e": 0.457, "B3LYP-D4_bond_length_Å": 0.973}, "ωB97M-V_levels_eV": {"highest filled": -11.356, "lowest empty": -1.469}, "ωB97M-V_dipole_D": 0.09, "ωB97M-V_SMD_solvation_energy_kJ_per_mol": -1958.1, "B3LYP-D4_zero_point_energy_kJ_per_mol": 390.8, "B3LYP-D4_symmetric_stretch_of_the_bonds_to_the_centre_cm⁻¹": 462, "symmetry_number": 24, "searched": {"relaxations by the learned potential": 396, "constitutions ranked by DFT": 11, "forms that DFT began to relax": 12}, "other_forms": [{"form": "[V(H₂O)₇]³⁺", "spin": "triplet", "shape": "capped octahedral", "donors": {"H₂O": 7}, "free_energy_above_it_with_no_outer_waters_kJ_per_mol": {"ωB97M-V": 31.0, "PBE0-D3(BJ)": 37.1, "r²SCAN-D4": 25.1, "LC-ωPBE-D3(BJ)": 40.8}}], "its_clusters_with_outer_waters": [{"hydrogen_bonds_given_to_the_outer_waters": 12, "hydrogen_bonds_taken_from_them": 0, "ωB97M-V_charge_on_them_e": 1.01, "B3LYP-D4_bonds_to_the_centre_Å": {"H₂O": [1.997, 2.002, 2.017, 2.025, 2.027, 2.049]}, "ωB97M-V_chemical_potential_less_that_with_no_outer_waters_kJ_per_mol": -100.6}, {"hydrogen_bonds_given_to_the_outer_waters": 12, "hydrogen_bonds_taken_from_them": 0, "ωB97M-V_charge_on_them_e": 1.0, "B3LYP-D4_bonds_to_the_centre_Å": {"H₂O": [1.995, 2.015, 2.022, 2.028, 2.03, 2.049]}, "ωB97M-V_chemical_potential_less_that_with_no_outer_waters_kJ_per_mol": -93.8}, {"hydrogen_bonds_given_to_the_outer_waters": 12, "hydrogen_bonds_taken_from_them": 0, "ωB97M-V_charge_on_them_e": 1.02, "B3LYP-D4_bonds_to_the_centre_Å": {"H₂O": [1.991, 2.0, 2.016, 2.017, 2.039, 2.046]}, "ωB97M-V_chemical_potential_less_that_with_no_outer_waters_kJ_per_mol": -111.9}]}, {"species": "NH₂OH", "spin": "singlet", "the_ligands'_movable_protons_are_on": {"O on N": 1}, "most_positive_proton": {"on": "O", "ωB97M-V_charge_e": 0.421, "B3LYP-D4_bond_length_Å": 0.969}, "ωB97M-V_most_negative_donor's_charge_e": -0.55, "ωB97M-V_levels_eV": {"highest filled": -10.035, "lowest empty": 1.509}, "ωB97M-V_dipole_D": 0.78, "ωB97M-V_SMD_solvation_energy_kJ_per_mol": -21.9, "B3LYP-D4_zero_point_energy_kJ_per_mol": 104.1, "symmetry_number": 1, "searched": {"relaxations by the learned potential": 132, "constitutions ranked by DFT": 2, "forms that DFT began to relax": 3}, "its_clusters_with_outer_waters": [{"hydrogen_bonds_given_to_the_outer_waters": 2, "hydrogen_bonds_taken_from_them": 2, "ωB97M-V_charge_on_them_e": -0.06, "ωB97M-V_chemical_potential_less_that_with_no_outer_waters_kJ_per_mol": 6.5}, {"hydrogen_bonds_given_to_the_outer_waters": 2, "hydrogen_bonds_taken_from_them": 2, "ωB97M-V_charge_on_them_e": -0.05, "ωB97M-V_chemical_potential_less_that_with_no_outer_waters_kJ_per_mol": 9.8}, {"hydrogen_bonds_given_to_the_outer_waters": 1, "hydrogen_bonds_taken_from_them": 2, "ωB97M-V_charge_on_them_e": -0.06, "ωB97M-V_chemical_potential_less_that_with_no_outer_waters_kJ_per_mol": 15.2}]}, {"species": "[V(NH₂OH)(H₂O)₅]³⁺", "spin": "triplet", "spins_tried": ["triplet"], "ωB97M-V_⟨S²⟩": 2.007, "coordination_number": 6, "shape": "octahedral", "opposite_each_other": ["H₂O and H₂O", "H₂O and H₂O", "H₂O and O on N of NH₂OH"], "bonds_to_the_centre": [{"donor": "O on N of NH₂OH", "B3LYP-D4_lengths_Å": [1.882], "ωB97M-V_bond_orders": [0.71]}, {"donor": "H₂O", "B3LYP-D4_lengths_Å": [2.044, 2.044, 2.046, 2.059, 2.074], "ωB97M-V_bond_orders": [0.36, 0.35, 0.35, 0.34, 0.33]}], "ωB97M-V_charges_e": {"V": 1.52, "NH₂OH": 0.43, "H₂O, on average": 0.21}, "ωB97M-V_spin_on_the_centre": 2.0, "the_ligands'_movable_protons_are_on": {"amine N": 1}, "most_positive_proton": {"on": "O", "ωB97M-V_charge_e": 0.454, "B3LYP-D4_bond_length_Å": 0.973}, "ωB97M-V_levels_eV": {"highest filled": -10.767, "lowest empty": -0.931}, "ωB97M-V_dipole_D": 5.99, "ωB97M-V_SMD_solvation_energy_kJ_per_mol": -1884.1, "B3LYP-D4_zero_point_energy_kJ_per_mol": 444.7, "symmetry_number": 4, "searched": {"relaxations by the learned potential": 176, "constitutions ranked by DFT": 15, "forms that DFT began to relax": 9}, "other_forms": [{"form": "[V(NH₂OH)(H₂O)₆]³⁺", "spin": "triplet", "shape": "capped trigonal prismatic", "donors": {"O on N of NH₂OH": 1, "H₂O": 6}, "the_ligands'_movable_protons_are_on": {"amine N": 1}, "free_energy_above_it_with_no_outer_waters_kJ_per_mol": {"ωB97M-V": 36.4, "PBE0-D3(BJ)": 42.4, "r²SCAN-D4": 32.2, "LC-ωPBE-D3(BJ)": 45.8}}], "B3LYP-D4_harmonic_wavenumbers_cm⁻¹": "74 91 109 112 131 134 146 153 166 168 177 179 188 201 205 217 243 312 332 350 373 382 410 426 440 454 458 524 601 656 681 690 705 1064 1188 1209 1531 1563 1566 1577 1585 1588 1589 1600 3332 3411 3449 3716 3721 3723 3725 3729 3791 3797 3798 3800 3810", "B3LYP-D4_atoms_Å": "V 0.000 0.000 0.000; N 0.504 0.448 2.772; O -0.456 0.134 1.821; H 1.047 1.284 2.487; H 1.164 -0.337 2.908; O 0.374 0.071 -2.008; O 1.159 1.687 0.224; O -1.040 -1.734 -0.299; O 1.696 -1.070 0.406; O -1.746 1.033 -0.434; H -2.007 -1.687 -0.392; H -2.183 1.497 0.301; H 2.561 -0.757 0.089; H -0.325 0.045 -2.684; H 2.097 1.667 -0.034; H 1.139 0.536 -2.386; H -0.841 -2.521 0.237; H 1.687 -2.038 0.302; H -1.744 1.647 -1.188; H 0.801 2.543 -0.071; H 0.037 0.647 3.671", "its_clusters_with_outer_waters": [{"hydrogen_bonds_given_to_the_outer_waters": 12, "hydrogen_bonds_taken_from_them": 1, "ωB97M-V_charge_on_them_e": 0.9, "B3LYP-D4_bonds_to_the_centre_Å": {"O on N of NH₂OH": [1.91], "H₂O": [2.028, 2.029, 2.04, 2.073, 2.084]}, "ωB97M-V_chemical_potential_less_that_with_no_outer_waters_kJ_per_mol": -76.0}], "the_first_cluster's_B3LYP-D4_atoms_Å": "V 0.000 0.000 0.000; N 0.270 0.002 2.890; O -0.517 0.376 1.800; H 0.792 0.854 3.242; H 0.960 -0.707 2.591; O 0.476 -0.370 -1.937; O 1.152 1.663 -0.130; O -1.049 -1.750 -0.031; O 1.646 -1.064 0.676; O -1.683 1.049 -0.641; H -1.720 -1.903 0.704; H -1.985 1.762 -0.031; H 2.520 -0.610 0.554; H 0.088 0.250 -2.599; H 2.118 1.480 0.043; H 1.416 -0.607 -2.204; H -0.457 -2.543 -0.064; H 1.677 -2.007 0.377; H -1.595 1.422 -1.550; H 0.891 2.477 0.387; H -0.363 -0.403 3.614; O 0.405 3.721 1.382; H 0.506 4.641 1.097; H -0.564 3.557 1.482; O 1.625 2.326 3.488; H 1.267 2.914 2.788; H 2.570 2.193 3.257; O 5.033 0.585 -1.925; H 5.906 0.160 -1.942; H 5.136 1.393 -2.452; O 2.906 -1.091 -2.636; H 3.110 -1.937 -2.206; H 3.654 -0.498 -2.397; O 0.992 -3.545 -0.065; H 1.231 -3.995 -0.889; H 1.005 -4.236 0.646; O -1.837 -1.196 4.329; H -2.453 -0.588 4.769; H -1.662 -1.892 4.984; O 3.577 0.734 0.394; H 3.991 1.122 1.198; H 4.227 0.750 -0.344; O -0.980 1.545 -3.235; H -1.587 1.330 -3.960; H -0.552 2.376 -3.496; O 4.331 1.857 2.789; H 4.874 2.661 2.757; H 4.790 1.273 3.414; O -2.062 2.605 1.576; H -1.646 1.804 1.969; H -2.857 2.794 2.097; O -2.772 -2.216 1.902; H -2.486 -1.840 2.766; H -3.644 -1.828 1.730; O 0.979 -5.393 1.925; H 1.676 -5.252 2.585; H 0.152 -5.358 2.433"}], "run_times": ["a search by a learned potential (OrbMol-v2, with a cheap continuum), with single points by B3LYP-D4 in C-PCM water in PySCF, 3 runs (3 to 22 atoms): 18 to 143 s each on 8 vCPUs (AMD EPYC).", "relaxation of the likeliest forms by B3LYP-D4 in C-PCM water, in PySCF, 3 runs (22 to 24 atoms): 965 to 1,317 s each on 8 vCPUs (AMD EPYC, Intel Xeon).", "a search by a learned potential (OrbMol-v2, with a cheap continuum), with single points and forces by B3LYP-D4 in C-PCM water in PySCF, 3 runs (22 to 24 atoms): 249 to 553 s each on 8 vCPUs (AMD EPYC, Intel Xeon).", "relaxation of the likeliest forms by B3LYP-D4 in C-PCM water, in PySCF, 2 runs (3 to 5 atoms): 17 to 33 s each on 4 vCPUs (AMD EPYC).", "vibrations by B3LYP-D4 in C-PCM water, in PySCF, 2 runs (3 to 5 atoms): 5 to 11 s each on 4 vCPUs (AMD EPYC).", "def2-TZVPD single points in PySCF, in four functionals in SMD water, and in ωB97M-V also in C-PCM and a vacuum, 11 runs (3 to 24 atoms): 11 to 1,086 s each on 4 vCPUs (AMD EPYC, Intel Xeon).", "vibrations by B3LYP-D4 in C-PCM water, in PySCF, 4 runs (19 to 24 atoms): 336 to 737 s each on 16 vCPUs (AMD EPYC, Intel Xeon).", "a search of outer waters by a learned potential (OrbMol-v2, with a cheap continuum), 7 runs (41 to 57 atoms): 557 to 934 s each on 32 vCPUs (AMD EPYC, Intel Xeon).", "relaxation with outer waters by B3LYP-D4 in C-PCM water, in PySCF, 7 runs (41 to 57 atoms): 406 to 1,602 s each on 16 vCPUs (AMD EPYC, Intel Xeon).", "vibrations with outer waters by B3LYP-D4 in C-PCM water, in PySCF, 16 runs (41 to 57 atoms): 809 to 2,214 s each on 32 vCPUs (AMD EPYC, Intel Xeon).", "def2-TZVPD single points in PySCF, in three functionals in SMD water, 3 runs (55 atoms): 1,370 to 1,705 s each on 16 vCPUs (AMD EPYC, Intel Xeon).", "def2-TZVPD single points in PySCF, in three functionals in SMD water, 3 runs (41 atoms): 702 to 901 s each on 8 vCPUs (AMD EPYC, Intel Xeon).", "def2-TZVPD single points in PySCF, in three functionals in SMD water (57 atoms): 978 s on 32 vCPUs (AMD EPYC)."]}